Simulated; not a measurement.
{"material": "amorphous Si₃₁Te₅₁S₁₈", "family": "selector and phase-change alloys", "design": {"base": "Te", "second": "S", "second_percent": 18, "third": "Si", "third_percent": 31, "fourth": null, "fourth_percent": 0}, "nominal_atomic_percent": {"S": 18.0, "Si": 31.0, "Te": 51.0}, "method": "One cell of this glass, which learned potentials quenched from the melt and DFT then relaxed. One cell's values scatter about the glass's. The melts were cooled under a load, which was chosen to bring six trial glasses near their measured densities. So fast a quench leaves more disorder than a real glass has, and the composition may really crystallise or unmix. VASP then calculated the cells in r²SCAN+rVV10 at one k-point, without spin. A cell counts as relaxed if no force is over 0.15 eV/Å. A learned potential proposes how the ions follow a strain or a field, and directions in which it slides are pinned. That can leave one cell's modulus a fifth too high. The moduli are Voigt's averages, an upper bound. Neighbours are counted within 0.4 Å of the sum of their covalent radii but not across four-membered rings, and their means are over the atoms. The mean bond length averages each kind of bond's median. The formation energy is from the elements' crystals and molecules, whose runs had their own cutoff and k-meshes, with no correction. The electrons' responses are plain r²SCAN's. The spectrum is of independent electrons on a finer mesh, with the empty bands raised by HSE06's shift. Tauc's line is fitted where α is 100,000 to 400,000 per cm. The index is at 1550 nm, from that spectrum alone. The index leaves out the defects' absorption, below the Tauc gap or under 0.25 eV in r²SCAN. A nearly gapless cell's index can be a fifth from the others'.", "check_against_measurements": {"summary": "Against measurements on chalcogenide films and glasses, this method's mean error, and its root-mean-square error in a change, were: density 3% low and 4% (32 cases, and 1 with no value); Young's modulus 14% low and 20% (32 cases); index 7% high and 11% (18 cases); dielectric constant κ 4% high and 24% (8 cases, and 2 with no value); Tauc gap 22% low and 29% (27 cases). Over amorphous materials of all sorts, they were 1% high and 2% for 50 bond lengths, and 1% high and 13% for 53 coordination numbers. Between like materials the Tauc gap did no better than predicting no change. There were too few cases to judge dielectric constant κ. No formation energy or thermal conductivity was compared.", "properties": {"density": {"bar": "met", "least_change_taken_as_resolved": "10%"}, "Young's modulus": {"bar": "missed, with an error in a change of 20%, against a bar of 13% and 44% for predicting no change", "least_change_taken_as_resolved": "22%"}, "refractive index": {"bar": "missed, with an error in a change of 11%, against a bar of 3.5% and 22% for predicting no change", "least_change_taken_as_resolved": "13%"}, "mean bond length": {"bar": "missed, with an error in a change of 2.7% among films, against a bar of 2% and 22% for predicting no change", "least_change_taken_as_resolved": "4%"}, "mean coordination number": {"bar": "missed, with an error in a change of 13% (15% among films), against a bar of 10% and 69% for predicting no change", "least_change_taken_as_resolved": "17%"}}, "failed": {"Tauc gap, between like materials": "an error in a change of 29%, against a bar of 9% and 24% for predicting no change"}}, "atoms_in_the_cell": {"S": 18, "Si": 31, "Te": 51}, "density_g_per_cm3": 3.872, "youngs_modulus_gpa": 13.993, "mean_coordination": 2.62, "mean_bond_length_angstrom": 2.437, "formation_energy_ev_per_atom": -0.146, "bulk_modulus_gpa": 10.952, "shear_modulus_gpa": 5.436, "failures": [], "structure_from_the_learned_potential": {"cubic_cell_side_angstrom": 15.063, "positions_angstrom": {"S": [[9.171, 3.964, 13.098], [12.762, 3.682, 5.768], [9.343, 0.522, 1.661], [11.614, 13.434, 10.664], [5.783, 0.16, 1.781], [9.507, 2.948, 6.99], [7.177, 4.573, 10.105], [7.909, 12.688, 1.678], [14.91, 3.855, 14.191], [2.539, 0.328, 2.949], [6.079, 2.061, 12.586], [14.946, 4.596, 8.507], [0.148, 6.894, 5.251], [14.765, 11.881, 11.481], [5.969, 5.541, 13.528], [2.075, 7.424, 2.721], [3.134, 11.724, 13.142], [12.798, 13.215, 13.693]], "Si": [[9.232, 7.684, 5.748], [12.667, 12.025, 11.908], [1.46, 8.439, 4.507], [14.285, 4.058, 1.193], [11.641, 10.057, 12.89], [7.805, 4.931, 14.472], [1.542, 11.932, 2.847], [5.299, 3.827, 1.974], [14.492, 1.757, 13.84], [10.275, 2.675, 8.981], [2.883, 2.651, 9.903], [8.895, 5.094, 11.314], [9.621, 13.651, 0.752], [3.106, 10.145, 11.68], [6.727, 2.533, 10.583], [4.585, 0.425, 3.538], [7.603, 6.859, 2.537], [0.442, 6.126, 3.249], [11.347, 2.125, 6.277], [2.382, 10.888, 14.986], [7.684, 14.63, 2.584], [9.266, 9.426, 4.21], [0.082, 11.231, 9.468], [11.951, 9.837, 7.81], [8.337, 10.448, 7.726], [1.529, 13.886, 4.137], [4.863, 3.714, 13.233], [11.558, 14.51, 12.55], [14.109, 3.045, 7.313], [11.374, 10.485, 0.954], [1.854, 3.71, 8.068]], "Te": [[2.99, 7.616, 8.057], [2.013, 8.391, 14.768], [12.41, 1.823, 12.38], [6.75, 11.38, 11.174], [1.459, 0.485, 13.013], [12.296, 2.621, 1.623], [1.053, 1.756, 6.627], [3.471, 5.151, 6.819], [3.102, 4.505, 11.579], [11.654, 12.78, 1.958], [5.164, 6.296, 2.429], [3.581, 3.079, 0.25], [11.467, 7.683, 12.033], [14.717, 12.974, 7.689], [8.835, 5.598, 4.407], [13.355, 9.665, 14.686], [1.185, 0.786, 10.3], [2.616, 11.053, 9.377], [9.257, 11.542, 5.591], [0.539, 12.48, 0.596], [3.581, 8.988, 5.778], [8.717, 7.564, 11.592], [15.017, 10.374, 4.051], [10.131, 10.357, 9.475], [8.902, 6.946, 0.363], [11.329, 8.896, 2.909], [5.196, 13.596, 5.109], [6.532, 12.048, 8.518], [14.112, 0.649, 1.014], [7.131, 9.318, 2.969], [4.968, 2.816, 4.293], [8.792, 1.042, 10.214], [11.025, 4.817, 9.974], [12.474, 1.329, 8.521], [5.366, 9.031, 11.521], [7.615, 3.237, 1.23], [9.188, 14.422, 13.406], [11.613, 7.616, 6.602], [13.607, 6.418, 1.638], [2.614, 13.306, 6.352], [9.56, 10.566, 14.246], [0.972, 3.694, 3.0], [1.402, 8.378, 12.081], [7.333, 8.177, 7.318], [3.792, 11.042, 2.042], [5.039, 1.66, 8.939], [12.308, 11.996, 6.471], [14.262, 14.555, 4.468], [10.878, 0.399, 4.605], [14.096, 9.022, 8.883], [8.038, 0.103, 5.037]]}}, "structure_relaxed_by_dft": {"cubic_cell_side_angstrom": 15.055, "positions_angstrom": {"S": [[9.151, 3.945, 13.166], [12.712, 3.772, 5.813], [9.236, 0.561, 1.522], [11.652, 13.407, 10.623], [5.682, 0.126, 1.735], [9.434, 3.05, 7.034], [7.188, 4.546, 10.163], [7.87, 12.69, 1.553], [14.901, 3.839, 14.15], [2.474, 0.337, 3.012], [6.087, 2.019, 12.604], [14.923, 4.547, 8.557], [0.135, 6.861, 5.278], [14.807, 11.874, 11.439], [5.923, 5.493, 13.555], [2.008, 7.455, 2.74], [3.143, 11.658, 13.187], [12.829, 13.206, 13.665]], "Si": [[9.278, 7.696, 5.735], [12.717, 12.022, 11.876], [1.413, 8.433, 4.549], [14.284, 4.06, 1.153], [11.719, 10.039, 12.815], [7.765, 4.936, 14.496], [1.543, 11.903, 2.912], [5.235, 3.868, 2.026], [14.499, 1.727, 13.834], [10.255, 2.668, 8.976], [2.851, 2.609, 9.881], [8.912, 5.056, 11.365], [9.591, 13.67, 0.7], [3.127, 10.091, 11.714], [6.732, 2.502, 10.605], [4.539, 0.402, 3.523], [7.576, 6.878, 2.546], [0.401, 6.14, 3.264], [11.238, 2.245, 6.227], [2.391, 10.801, 15.015], [7.613, 14.626, 2.481], [9.299, 9.454, 4.223], [0.144, 11.25, 9.428], [11.994, 9.841, 7.772], [8.379, 10.449, 7.761], [1.51, 13.846, 4.184], [4.856, 3.656, 13.238], [11.6, 14.483, 12.495], [14.053, 3.053, 7.318], [11.388, 10.508, 0.933], [1.83, 3.689, 8.06]], "Te": [[2.995, 7.631, 8.134], [2.043, 8.302, 14.716], [12.437, 1.807, 12.342], [6.789, 11.374, 11.265], [1.46, 0.437, 13.002], [12.318, 2.623, 1.617], [1.001, 1.775, 6.566], [3.468, 5.176, 6.878], [3.098, 4.427, 11.583], [11.605, 12.806, 1.946], [5.13, 6.327, 2.567], [3.566, 3.067, 0.273], [11.534, 7.655, 12.0], [14.76, 13.035, 7.671], [8.869, 5.621, 4.374], [13.397, 9.718, 14.666], [1.179, 0.734, 10.292], [2.687, 11.069, 9.423], [9.315, 11.557, 5.626], [0.629, 12.484, 0.637], [3.549, 8.956, 5.814], [8.787, 7.552, 11.51], [14.963, 10.383, 4.107], [10.191, 10.33, 9.484], [8.74, 7.051, 0.301], [11.341, 8.918, 2.883], [5.191, 13.552, 5.041], [6.588, 12.03, 8.592], [14.138, 0.639, 1.032], [7.144, 9.347, 3.005], [4.935, 2.794, 4.304], [8.771, 1.001, 10.169], [11.053, 4.749, 10.049], [12.395, 1.268, 8.394], [5.419, 9.014, 11.565], [7.599, 3.357, 1.377], [9.214, 14.363, 13.326], [11.651, 7.599, 6.597], [13.552, 6.402, 1.638], [2.653, 13.275, 6.399], [9.622, 10.506, 14.159], [0.966, 3.715, 2.974], [1.381, 8.342, 12.045], [7.385, 8.176, 7.323], [3.755, 10.922, 2.118], [5.037, 1.641, 8.956], [12.349, 12.028, 6.483], [14.22, 14.527, 4.46], [10.713, 0.83, 4.306], [14.167, 9.039, 8.787], [8.001, 0.057, 4.959]]}}, "run_times": ["melt and quench on a learned NEP in LAMMPS, and an anneal on PET-MAD-S 1.6, 6 runs (100 atoms): 732 to 1,312 s each on 4 vCPUs (AMD EPYC, Intel Xeon).", "r²SCAN+rVV10 relaxation in VASP, 6 runs (100 atoms): 425 to 2,415 s each on 16 vCPUs (AMD EPYC, Intel Xeon).", "r²SCAN response to a field in VASP, 4 runs (100 atoms): 1,675 to 6,295 s each on 16 vCPUs (AMD EPYC, Intel Xeon).", "r²SCAN+rVV10 force constants in VASP, 3 runs (100 atoms): 537 to 1,111 s each on 16 vCPUs (AMD EPYC, Intel Xeon).", "r²SCAN+rVV10 elastic constants in VASP, 6 runs (100 atoms): 930 to 1,919 s each on 16 vCPUs (AMD EPYC, Intel Xeon).", "HSE06 levels in VASP, 4 runs (100 atoms): 191 to 255 s each on 16 vCPUs (AMD EPYC, Intel Xeon).", "r²SCAN optical spectrum in VASP, 4 runs (100 atoms): 567 to 924 s each on 16 vCPUs (AMD EPYC, Intel Xeon)."]}